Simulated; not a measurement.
{"formula": "Ag2In2SeS3", "space_group": "C2", "property": "point defect", "of": {"defect": "Se on S's site", "site": ["S", "4c", 0.2479, 0.2338, 0.2631]}, "method": {"name": "r²SCAN+rVV10 supercell at one k-point, searched from several starting structures in PBEsol, corrected for its size, and set against HSE06's band edges", "program": "VASP 6.6.1, with our DFT code for the band edges and the permittivity, and pydefect 0.10.1 for the correction", "known_error": "This sort of defect wasn't checked systematically, but donors' levels deeper than 0.1 eV were 0.4 eV from measured ones on average, and anion vacancies' 0.6 eV; formation energies were 0.5 eV off for Schottky and Frenkel pairs, nearly all in halides, and a like calculation of neutral oxygen vacancies was 0.8 eV off."}, "notes": ["Charges from +2 to −2 were calculated, in a supercell of 48 atoms whose images lie 10.9 Å apart. There, at one mean-value k-point, away from Γ, VASP relaxed 16 defect structures with PBEsol, and then, with r²SCAN+rVV10, the best at each charge that the defect held. A relaxation stops, often at its first step in the second functional, once it is predicted to gain under 4 meV more in the first or 8 meV in the second, and that gain is counted. One that runs out of steps may have up to 50 meV left. The size correction (after Kumagai and Oba) uses a static permittivity of 9.8 to 10.5 by axis. Of two sites it is on the one that is lowest at a charge of 0, by 0.01 eV in PBEsol. Its other charges were started only there, and on another site its levels may differ.", "An electron that might trap itself beside it wasn't sought. Only the nearest neighbours are listed, so longer bonds may be left out.", "The remaining notes are on the crystal's structure and ground state.", "r²SCAN+rVV10 puts Cu's and Ag's filled d levels too high, so such a compound's gap is typically 0.6 to 1.1 eV too narrow, and can close."], "structure": {"cell": {"a": 12.827, "b": 5.879, "c": 5.974, "beta": 117.4}, "sites": [["Ag", "4c", 0.1346, 0, 0.8647], ["In", "4c", 0.1251, 0.4866, 0.377], ["Se", "2a", 0, 0.7459, 0], ["S", "2b", 0, 0.2502, 0.5], ["S", "4c", 0.2479, 0.2338, 0.2631]], "relaxed_in": "r²SCAN+rVV10", "starting_structure": "a calculated one from the Open Quantum Materials Database"}, "values": {"host_band_gap_eV": 1.34, "stable_charges": [0], "transition_levels": [], "formation_energy_with_fermi_level_at_valence_band_top_eV": {"0": 0.0}, "formation_energy_with_fermi_level_in_mid_gap_eV": 0.0, "growth_for_these_energies": {"favours_the_defect": "most", "chemical_potentials_from_elements_at_0_K_eV": {"Se": -0.37, "S": -0.5}, "in_equilibrium_with": ["the phases into which the crystal would decompose, in its place", "solid Ag₂Se from the Materials Project", "solid AgIn₅S₈ from the Materials Project", "solid AgInSe₂ from the Materials Project"]}}, "ground_state": {"method": "r²SCAN+rVV10", "program": "our DFT code", "energy_above_hull_meV_per_atom": 7, "magnetic_order": "none"}, "notes_on_the_results": {"notes": ["Aligned by the mean electrostatic potential, HSE06's valence-band top lies 0.43 eV below r²SCAN+rVV10's, and its conduction-band bottom 0.23 eV above r²SCAN+rVV10's, whose gap is 0.68 eV with the supercell's settings. Unless it is said below, a deep level stays put while those edges move, so its depth changes by that edge's shift.", "The defect is neutral at every Fermi level, with no level in the gap.", "At a charge of 0, it has 2 In at 2.57 Å and 2 Ag at 2.64 Å, where S had 2 In at 2.48 Å and 2 Ag at 2.53 Å.", "These energies put the crystal 7 meV per atom above its competing phases of other formulas, which is within the functional's error, so it is taken as level with them, which narrows the chemical potentials' range or fixes them."]}, "run_times": {"this_property": ["Our DFT code, r²SCAN single point, 2 runs (8 atoms): 11 s (48 k-points) and 28 s (200 k-points) on 4 vCPUs (AMD EPYC).", "Our DFT code, r²SCAN single point with band energies (8 atoms, 128 k-points, bands at 194 k-points): 14 s on 16 vCPUs (AMD EPYC).", "Our DFT code, r²SCAN single point with band energies, 2 runs (8 atoms): 16 s (128 k-points, bands at 5 k-points) and 19 s (5×5×5 k-mesh, bands at 4 k-points) on 4 vCPUs (AMD EPYC).", "Our DFT code, HSE06 single point with band energies (8 atoms, 75 k-points, bands at 1 k-point): 1.7 min on 16 vCPUs (AMD EPYC).", "Our DFT code, r²SCAN DFPT Γ-point phonons, permittivity and Born charges with their ground state (8 atoms, 200 k-points, further k-points of its own for the field's response): 1.9 min on 16 vCPUs (AMD EPYC).", "pydefect, finite-size charge corrections, 12 runs: 2 to 3 s each on 4 vCPUs (AMD EPYC), summing to 30 s.", "Its runs, timed or not, include those on the perfect crystal, and any on an element, but not those behind its hull of competing phases."]}}